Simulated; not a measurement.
{"formula": "Li3Cr2NpS6", "space_group": "C2/m", "property": "electric field gradients and quadrupole couplings", "method": {"name": "r²SCAN", "program": "dft", "known_error": "In our tests on 74 crystals, none a known magnet or with a U, 83 quadrupole couplings lay typically 10% from the measured ones, but small ones can be far off, and in four salts with nearly degenerate d orbitals Fe's Mössbauer splittings were mostly 1.6 to 3 times too large."}, "notes": ["The gradients are for atoms at rest. Vzz is the tensor's principal value of largest size. A coupling is the size of eQVzz/h, for the isotope's tabulated quadrupole moment Q (Stone, IAEA, INDC(NDS)-0833, 2021). A site's number counts its element's sites in the structure's order.", "Spin–orbit coupling is left out, which can move the gradients at and beside Np. In our tests it moved some heavy elements' by next to nothing, and Bi's in Bi₂Se₃ by over half.", "The gradients are those of the magnetic state, whose order, uneven filling of the orbitals or slight distortion can give a site a gradient or an asymmetry that the structure's symmetry forbids. Where it makes a site's atoms differ, the largest is given. An NQR line leaves out the hyperfine field of that order, which would split it.", "The remaining notes are on the crystal's structure and ground state.", "A partly filled 5f shell has several states in r²SCAN, and a calculation can end in one that is up to 0.1 eV per atom above the lowest, with another gap and another ranking of the magnetic orders.", "The ground state's moments on neptunium are the spins alone, without the orbital moments that spin–orbit coupling brings. The real moments on neptunium, and their order, may be quite different, or they may vanish.", "r²SCAN puts the filled 5f levels of neptunium too high and the empty ones too low, so the real gap may be much wider than r²SCAN's.", "With spin–orbit coupling a gap in r²SCAN is usually too narrow, so it needn't be nearer the real one than the gap without.", "r²SCAN can choose the wrong magnetic order, or give one to a crystal that really has none."], "caution": "Some of these results are doubtful; see the notes after them.", "structure": {"cell": {"a": 6.321, "b": 10.979, "c": 6.454, "beta": 109.04}, "sites": [["Li", "2a", 0, 0, 0], ["Li", "4g", 0, 0.332, 0], ["Cr", "4h", 0, 0.1671, 0.5], ["Np", "2d", 0, 0.5, 0.5], ["S", "4i", 0.2106, 0, 0.7364], ["S", "8j", 0.2392, 0.1845, 0.267]], "relaxed_in": "r²SCAN", "starting_structure": "a calculated one from the Alexandria database"}, "values": {"sites": {"Li1": {"Vzz_1e21_V_per_m2": -0.143, "asymmetry": 0.29, "Vzz_axis": "towards a neighbouring S", "isotope": "7Li", "quadrupole_coupling_size_MHz": 0.139, "highest_NQR_line_MHz": 0.07}, "Li2": {"Vzz_1e21_V_per_m2": 0.065, "asymmetry": 0.65, "Vzz_axis": "towards a neighbouring S", "isotope": "7Li", "quadrupole_coupling_size_MHz": 0.063, "highest_NQR_line_MHz": 0.034}, "Cr": {"Vzz_1e21_V_per_m2": 0.38, "asymmetry": 0.94, "isotope": "53Cr", "quadrupole_coupling_size_MHz": 1.39, "highest_NQR_line_MHz": 0.789}, "Np": {"Vzz_1e21_V_per_m2": null}, "S1": {"Vzz_1e21_V_per_m2": -5.85, "asymmetry": 0.32, "isotope": "33S", "quadrupole_coupling_size_MHz": 9.82, "highest_NQR_line_MHz": 4.99}, "S2": {"Vzz_1e21_V_per_m2": -5.99, "asymmetry": 0.31, "isotope": "33S", "quadrupole_coupling_size_MHz": 10.0, "highest_NQR_line_MHz": 5.1}}}, "ground_state": {"method": "r²SCAN", "program": "dft", "energy_above_hull_meV_per_atom": 52, "magnetic_order": "antiferromagnetic"}, "notes_on_the_results": {"notes": ["In 10²¹ V/m², Vzz comes out as +14.0 (asymmetry 0.75) at Np. That isn't given as a value, since the f shell may be partly filled, and this calculation can't be relied on for which of its orbitals are filled.", "Where the asymmetry is near 1, Vzz's sign and axis say little.", "The remaining notes are on the crystal's structure and ground state.", "In its magnetic order, a distortion strains the crystal by up to 0.3% and shifts atoms by up to 0.03 Å, which is averaged out in the structure that is given."]}, "run_times": {"this_property": ["r²SCAN single point with electric field gradients (24 atoms, 108 k-points, spin-polarised): 7.6 min on 16 vCPUs (Intel Xeon)."]}}